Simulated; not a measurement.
{"formula": "K3Na2IrO6", "space_group": "C2/m", "property": "Bader charges", "method": {"name": "r²SCAN, with Bader's analysis of the density", "program": "our DFT code", "known_error": "In our tests on over 100 crystals, our DFT code's and VASP's mean charges of an element differed by 0.01 e in the median, and by about 0.3 e at most, in perchlorates, where our DFT code's match a calculation with all the electrons."}, "notes": ["A Bader charge is not an oxidation state: in a salt it's usually smaller, and in an alloy it also counts how the atoms share the space.", "Our own script averages the atoms' charges, and gives any maximum of the density on a bond between two like atoms of a non-metal or metalloid to those atoms.", "Electrons between the atoms, as in an electride, count as an atom's unless the density has a maximum there.", "The values leave out spin–orbit coupling.", "The remaining notes are on the crystal's structure and ground state.", "Without a U, r²SCAN can turn an insulating oxide or halide with moments into a metal.", "The magnetic orders were compared without spin–orbit coupling, which is strong on Ir, and can change which is lowest.", "r²SCAN can give a metal moments that are too large, or that the real one lacks, and can choose the wrong order."], "caution": "The crystal's structure or ground state is in some doubt; see the notes after the results.", "values": {"mean_charges_e": {"K": 0.82, "Na": 0.87, "Ir": 2.39, "O": -1.1}, "mean_basin_volumes_Å3": {"K": 17.8, "Na": 8.3, "Ir": 10.4, "O": 15.2}}, "structure": {"cell": {"a": 5.835, "b": 10.045, "c": 6.154, "beta": 108.27}, "sites": [["K", "2a", 0, 0, 0], ["K", "4g", 0, 0.3222, 0], ["Na", "4h", 0, 0.1654, 0.5], ["Ir", "2d", 0, 0.5, 0.5], ["O", "4i", 0.295, 0, 0.6914], ["O", "8j", 0.1989, 0.364, 0.6855]], "relaxed_in": "r²SCAN", "starting_structure": "a calculated one from the Alexandria database"}, "ground_state": {"method": "r²SCAN", "program": "our DFT code", "energy_above_hull_meV_per_atom": 11, "magnetic_order": "ferromagnetic", "kind_of_order_is_decided_in_this_method": false}, "notes_on_the_results": {"notes": ["The remaining notes are on the crystal's structure and ground state.", "The magnetic order is undecided, since the lowest states are too close to rank with confidence."]}, "run_times": {"this_property": ["Our DFT code, r²SCAN single point with Bader charges (12 atoms, 640 k-points, spin-polarised): 65 s on 16 vCPUs (Intel Xeon)."]}}